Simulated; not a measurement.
{"formula": "AlTiV2O6", "space_group": "R3", "property": "surface energy and band edges", "of": {"face": "(0 1 -1 2)", "terminations": ["2 O, with 2 V at 0.42 Å beneath it as cut", "2 O, with AlTi at 0.33 Å beneath it as cut"]}, "method": {"name": "r²SCAN+U (U = 1.4 eV on Ti and 1 eV on V) on a slab", "program": "dft"}, "notes": ["The cut breaks 7.4 V–O (2.00 to 2.07 Å), 3.7 Al–O (1.85 Å) and 3.7 Ti–O (1.92 Å) bonds per nm², for the two new faces together.", "The slab's two sides differ, so its energy and stress are their means, and any pair of numbers is in the order of the terminations.", "With a U, the d or f electrons at a face may have several states, and no other was sought.", "The slab is bare and stoichiometric. A learned potential (PET-OMat) chose its cut.", "The remaining notes are on the crystal's structure and ground state.", "In our tests on oxides, the gap in r²SCAN with a U missed measured ones by 0.5 eV on average, and was about as often too wide as too narrow.", "r²SCAN+U can choose the wrong magnetic order, or give one to a crystal that really has none."], "caution": "Some of these results are doubtful; see the notes after them.", "values": {"mean_surface_energy_J_per_m2": null, "ionisation_energy_eV": null, "electron_affinity_eV": null}, "structure": {"cell": {"a": 4.993, "c": 13.724}, "sites": [["Al", "3a", 0, 0, 0], ["Ti", "3a", 0, 0, 0.4981], ["V", "3a", 0, 0, 0.2028], ["V", "3a", 0, 0, 0.7001], ["O", "9b", 0.0129, 0.3776, 0.2695], ["O", "9b", 0.0207, 0.6492, 0.7636]], "relaxed_in": "r²SCAN+U (U = 1.4 eV on Ti and 1 eV on V)", "starting_structure": "a calculated one from the Alexandria database", "slab": {"atoms": 100, "thickness_A": 18.3, "surface_cell": {"a": 4.99, "b": 10.81, "gamma": 90.0}}}, "ground_state": {"method": "r²SCAN+U", "program": "dft", "energy_above_hull_meV_per_atom": 46, "magnetic_order": "antiferromagnetic"}, "notes_on_the_results": {"notes": ["Those differ slightly, which adds to the error of any difference between the runs, and can by itself fail a check.", "As cut, the slab has an electric field inside, from a polar cut or from charge that passes between its sides, and it wasn't relaxed. Another termination of this face needn't have one. Such a field tilts a slab's levels, and makes its energy depend on its thickness. So its figures are unreliable, and none is given as a value."], "on_the_method": {"known_error": "None applies, since it gives no value."}}, "run_times": {"this_property": ["The learned potential PET-OMat, first guess at the structure, which DFT may not use (20 atoms): 10 s on 4 vCPUs (Intel Xeon).", "The learned potential PET-OMat, screening and relaxations of candidate slabs, 5 runs: from 54 s (at most 96 atoms, 1 face) to 8.2 min (at most 200 atoms, 8 faces) on 16 vCPUs (AMD EPYC), summing to 16 min.", "r²SCAN+U single point, 29 runs (spin-polarised): from 21 s (20 atoms, 180 k-points) to 46 min (60 atoms, 121 k-points, cell with vacuum) on 16 vCPUs, summing to 4.3 h.", "r²SCAN+U single point, with its SCF unconverged, 3 runs (spin-polarised, cell with vacuum): from 56 min (120 atoms, 12 k-points) to 3.0 h (100 atoms, 55 k-points) on 32 vCPUs, summing to 5.0 h.", "r²SCAN+U single point, out of memory, 3 runs (spin-polarised, cell with vacuum): from 13 s (120 atoms, 44 k-points) to 22 s (100 atoms, 55 k-points) on 32 vCPUs, summing to 51 s.", "r²SCAN+U single point, 3 runs (spin-polarised, cell with vacuum): from 30 min (120 atoms, 12 k-points) to 2.1 h (100 atoms, 55 k-points) on 32 vCPUs, summing to 3.3 h.", "r²SCAN+U single point (60 atoms, 36 k-points, spin-polarised, cell with vacuum): 24 min on 16 vCPUs (Intel Xeon).", "r²SCAN+U relaxation in a fixed cell, 15 runs (spin-polarised): from 54 s (20 atoms, 162 k-points, 6 steps) to 31 min (120 atoms, 10 k-points, cell with vacuum, 18 steps) on 16 vCPUs, summing to 2.5 h.", "r²SCAN+U relaxation in a fixed cell (40 atoms, 25 k-points, spin-polarised, cell with vacuum, 7 steps): 21 min on 16 vCPUs (Intel Xeon).", "HSE06 single point with band energies (20 atoms, 49 k-points, bands at 1 k-point, spin-polarised): 38 s on 16 vCPUs (Intel Xeon).", "r²SCAN+U single point with band energies (20 atoms, 49 k-points, bands at 1 k-point, spin-polarised): 27 s on 4 vCPUs (Intel Xeon).", "r²SCAN+U single point with band energies, 2 runs (spin-polarised): 9 s (20 atoms, 108 k-points, bands at 1 k-point) and 13 min (120 atoms, 12 k-points, bands at 22 k-points, cell with vacuum) on 16 vCPUs (Intel Xeon).", "HSE06 single point (40 atoms, 25 k-points, spin-polarised, cell with vacuum): 18 h on 16 vCPUs (Intel Xeon).", "HSE06 single point (80 atoms, 8 k-points, spin-polarised, cell with vacuum): 3.2 h on 32 vCPUs (Intel Xeon).", "HSE06 single point, unfinished (60 atoms, 15 k-points, spin-polarised, cell with vacuum): 10 h on 16 vCPUs (Intel Xeon).", "Together these used 939 vCPU-hours.", "These runs were for 7 cuts of its faces together."]}}